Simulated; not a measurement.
{"material": "amorphous SiO₂/largely crystalline HfO₂ with an oxide layer of 75% Po and 25% In", "family": "dipole layers between amorphous silica and largely crystalline hafnia", "design": {"dopant": "Po", "codopant": "In", "share": 25}, "added_cations_1e14_per_cm2": {"In": 1.81, "Po": 5.44}, "method": "Learned potentials made this structure. NEP89 quenched the two films, and PET-MAD relaxed them, and then, with every mass set to 25 u, melted the middle of the stack at 5000 K, held it at 3200 K for 4.5 ps, cooled it to 1400 K in 9 ps and then to 100 K, and relaxed it. r²SCAN at 500 eV (PAW, Γ point, dipole correction) then relaxed it for up to 12 steps, towards 0.12 eV/Å. Atoms tagged 0 stayed where the potentials put them, and those tagged 2 moved as one body. The undoped stacks' and crystalline oxides' values were calculated beforehand in the DFT code, with the same PAW files. A threshold shift is the vacuum step of a blank, which is the same stack with a layer of HfO₂, less this stack's.", "check_against_measurements": "This method missed its check: for six elements, differences between mean shifts were 0.32 V off, where 0.25 was allowed and predicting no change gives 0.44. That supports a large change's direction, and not its size. The other quantities are unchecked. No measured shift was compared for In. No measured shift was compared for Po.", "limits": "There is no silicon channel, gate metal or fixed charge, and the layer was put at the interface by hand. The potentials have no explicit long-range electrostatics. PET-MAD's energies favour large dipoles more than r²SCAN's do, so it probably exaggerates differences between layers. The slab's free faces can set its gap. The melt's height is fixed by an assumed volume for each oxide, which the added thickness mostly repeats.", "note": "This is one small glass. Its step scatters from glass to glass by 0.6 to 1.2 V, depending on the layer, so only the mean of many is a prediction. A state's shares are as the DFT code divides it among the atoms, and another division would give other shares.", "zero_of_the_shifts": "The blank only adds HfO₂ to HfO₂, which should shift nothing, yet its vacuum step lies 0.26 ± 0.05 V from that of the stack with no layer, for an unknown cause. So the zero of these shifts is unsure by about that much, and those from the blank were mostly more negative than the measured ones.", "threshold_shift_of_all_cells_V": {"mean": -0.716, "standard_error": 0.068, "cells": 125, "mean_from_the_stack_with_no_layer": -0.455}, "r2SCAN": {"vacuum_step_hafnia_less_silica_eV": -0.126, "slab_gap_eV": 1.903, "highest_filled_state_shares": {"O": 0.96, "Si": 0.0, "Hf": 0.04, "Po": 0.0, "In": 0.0}, "lowest_empty_state_shares": {"O": 0.45, "Si": 0.01, "Hf": 0.01, "Po": 0.53, "In": 0.0}, "threshold_shift_V": -1.732, "largest_force_left_eV_per_angstrom": 0.142, "dopants": {"In": {"effective_coordination_number": 4.98, "oxygen_bond_angstrom": 2.131, "share_of_its_oxygens_on_Si": 0.2, "share_of_its_oxygens_on_Hf": 1.0}, "Po": {"effective_coordination_number": 3.82, "oxygen_bond_angstrom": 2.112, "share_of_its_oxygens_on_Si": 0.18, "share_of_its_oxygens_on_Hf": 0.73}}, "Si_O_Si_bridges": 43, "oxygens_on_one_Si": 10, "O_O_bonds": 0}, "structure_from_the_learned_potentials": {"cell_angstrom": [10.5, 10.5, 30.0], "elements": "O O Si O Si O O O O O Si Si O O O O O O O Si O O Si O O O O O Si O O O O Si O Si O Si O O Si O O O Si O O O Si O Si Si Si Si Si O O O O O O O O O Si Si Si Si O Si O Si Hf O O O Hf Hf O O O O O O Hf Hf O O O O O O O O O O O O O O O Hf Hf O O Hf Hf O O Hf Hf O O O Hf O O Hf Hf Hf O Hf O O O O O Hf O O Hf Hf O Hf O O O O Hf Hf O O Hf Hf Po O O O O O Po In O O Po O O Po Po O O O O Po O In O", "tags": "00010011011110000011101100110101000001010110010010111111110011111000000011221221212122212111122122222211211112222122112211212112221121111212111211111111111111111111111", "positions_angstrom": [[3.497, 2.172, 6.488], [4.709, 10.22, 8.815], [0.591, 2.062, 8.85], [7.439, 2.551, 9.622], [2.102, 1.363, 6.498], [1.678, 7.81, 5.391], [0.556, 2.072, 10.458], [3.04, 3.59, 11.22], [9.574, 1.588, 8.507], [8.65, 0.29, 10.607], [6.9, 4.025, 9.983], [9.369, 5.268, 11.602], [5.656, 4.053, 11.038], [1.025, 2.388, 5.833], [9.637, 4.157, 6.581], [4.038, 8.484, 6.043], [7.383, 0.137, 8.458], [5.687, 0.768, 6.648], [4.79, 8.231, 11.054], [4.234, 4.672, 11.481], [10.035, 6.321, 10.593], [10.448, 8.305, 9.124], [4.596, 1.014, 9.813], [8.109, 4.672, 10.818], [1.365, 6.654, 7.771], [8.922, 6.267, 8.202], [8.108, 8.119, 10.02], [2.354, 7.916, 10.043], [2.509, 8.99, 6.149], [9.521, 8.877, 12.167], [2.26, 10.498, 5.623], [3.152, 1.082, 10.577], [4.19, 7.248, 8.419], [8.236, 1.189, 9.326], [9.948, 6.637, 5.856], [6.011, 10.142, 7.79], [7.526, 5.428, 6.162], [3.891, 7.388, 10.018], [5.747, 3.474, 6.563], [6.99, 9.302, 12.005], [4.978, 2.168, 7.103], [4.435, 4.667, 16.384], [1.465, 4.1, 14.69], [4.911, 2.234, 8.746], [9.001, 5.64, 6.71], [8.963, 5.905, 13.012], [5.216, 6.1, 6.523], [1.629, 1.094, 8.047], [0.144, 2.543, 11.95], [0.963, 3.523, 8.21], [5.562, 8.68, 12.451], [9.322, 7.215, 9.445], [2.951, 2.099, 11.834], [5.451, 1.031, 12.7], [8.337, 9.297, 11.152], [3.861, 5.862, 10.495], [6.674, 1.685, 13.495], [1.542, 2.013, 12.684], [6.573, 4.87, 8.616], [2.074, 9.091, 7.701], [7.184, 0.01, 18.079], [5.651, 1.069, 11.044], [9.411, 2.042, 12.799], [10.498, 4.706, 17.911], [6.41, 0.55, 16.728], [6.244, 4.941, 7.009], [4.938, 7.596, 7.051], [1.471, 7.997, 8.696], [6.199, 8.6, 7.323], [1.042, 6.544, 6.172], [1.518, 5.007, 5.888], [0.704, 3.779, 6.608], [1.242, 8.528, 19.462], [10.028, 6.517, 15.703], [6.37, 6.527, 22.794], [9.87, 4.004, 22.604], [4.837, 3.37, 17.888], [8.12, 5.412, 23.086], [8.116, 9.291, 24.54], [2.145, 10.1, 18.429], [6.37, 4.002, 22.602], [8.748, 3.189, 20.173], [2.87, 6.526, 22.796], [6.01, 8.241, 19.709], [4.619, 5.412, 23.086], [1.118, 0.164, 23.072], [8.123, 6.852, 24.606], [10.042, 1.283, 18.47], [9.869, 1.283, 22.786], [3.136, 7.861, 19.757], [8.028, 5.589, 20.942], [3.102, 5.105, 18.769], [4.584, 5.232, 20.915], [4.617, 9.292, 24.544], [4.62, 6.851, 24.609], [6.209, 2.17, 19.774], [6.367, 9.255, 22.591], [4.618, 4.038, 24.555], [9.87, 6.529, 22.784], [4.617, 1.596, 24.601], [9.87, 9.258, 22.589], [6.37, 8.001, 24.177], [1.192, 8.21, 15.724], [4.474, 0.261, 21.007], [2.87, 9.252, 22.59], [8.372, 2.142, 14.527], [6.806, 3.905, 20.466], [8.349, 3.787, 15.558], [8.169, 0.314, 20.809], [1.118, 5.412, 23.085], [9.87, 8.0, 24.171], [1.12, 4.038, 24.557], [1.119, 1.595, 24.603], [3.663, 2.611, 19.37], [2.87, 8.001, 24.177], [2.868, 1.279, 22.785], [7.133, 6.391, 16.0], [3.811, 9.356, 17.31], [9.869, 2.745, 24.184], [6.369, 2.744, 24.183], [1.082, 10.35, 20.751], [2.85, 0.794, 19.916], [8.118, 4.038, 24.559], [2.361, 2.969, 17.017], [2.868, 4.002, 22.601], [2.622, 6.682, 15.023], [5.999, 4.743, 18.79], [4.618, 0.163, 23.07], [1.114, 6.851, 24.606], [6.369, 1.279, 22.788], [9.918, 1.466, 20.326], [2.726, 4.01, 20.548], [8.119, 1.596, 24.605], [8.766, 5.417, 16.665], [4.562, 0.189, 18.591], [7.787, 0.649, 15.778], [10.42, 7.162, 20.209], [1.118, 9.29, 24.543], [4.71, 6.773, 19.414], [8.119, 0.166, 23.071], [4.887, 10.039, 13.058], [2.525, 9.648, 15.796], [6.218, 0.129, 19.942], [2.869, 2.745, 24.18], [8.481, 7.837, 19.854], [10.324, 1.708, 15.494], [5.79, 7.518, 13.505], [5.327, 10.014, 16.155], [0.055, 4.172, 11.898], [0.671, 7.64, 13.731], [1.934, 5.694, 13.41], [9.875, 4.998, 19.998], [8.484, 6.32, 18.496], [10.016, 9.266, 15.597], [9.124, 7.792, 13.927], [1.186, 5.129, 20.94], [9.738, 9.002, 18.638], [1.762, 2.065, 15.247], [5.188, 6.445, 15.471], [4.576, 7.397, 17.346], [5.833, 2.066, 16.827], [1.532, 7.556, 17.591], [1.405, 2.382, 20.459], [1.88, 5.126, 17.1], [4.088, 1.937, 12.967], [9.308, 10.464, 17.157], [4.014, 5.159, 13.037]]}, "structure_after_r2SCAN": {"cell_angstrom": [10.5, 10.5, 30.0], "elements": "O O Si O Si O O O O O Si Si O O O O O O O Si O O Si O O O O O Si O O O O Si O Si O Si O O Si O O O Si O O O Si O Si Si Si Si Si O O O O O O O O O Si Si Si Si O Si O Si Hf O O O Hf Hf O O O O O O Hf Hf O O O O O O O O O O O O O O O Hf Hf O O Hf Hf O O Hf Hf O O O Hf O O Hf Hf Hf O Hf O O O O O Hf O O Hf Hf O Hf O O O O Hf Hf O O Hf Hf Po O O O O O Po In O O Po O O Po Po O O O O Po O In O", "tags": "00010011011110000011101100110101000001010110010010111111110011111000000011221221212122212111122122222211211112222122112211212112221121111212111211111111111111111111111", "positions_angstrom": [[3.497, 2.172, 6.488], [4.709, 10.22, 8.815], [0.591, 2.062, 8.85], [7.443, 2.547, 9.603], [2.102, 1.363, 6.498], [1.678, 7.81, 5.391], [0.573, 2.027, 10.448], [3.052, 3.561, 11.142], [9.574, 1.588, 8.507], [8.601, 0.265, 10.62], [6.916, 4.018, 9.963], [9.403, 5.223, 11.564], [5.674, 4.022, 11.009], [1.025, 2.388, 5.833], [9.637, 4.157, 6.581], [4.038, 8.484, 6.043], [7.383, 0.137, 8.458], [5.687, 0.768, 6.648], [4.832, 8.284, 10.984], [4.251, 4.633, 11.435], [10.096, 6.257, 10.549], [10.448, 8.305, 9.124], [4.623, 1.004, 9.805], [8.127, 4.657, 10.79], [1.365, 6.654, 7.771], [8.922, 6.267, 8.202], [8.148, 8.075, 10.086], [2.357, 7.912, 10.04], [2.509, 8.99, 6.149], [9.594, 8.906, 12.208], [2.26, 10.498, 5.623], [3.183, 1.051, 10.563], [4.19, 7.248, 8.419], [8.236, 1.189, 9.326], [9.948, 6.637, 5.856], [6.011, 10.142, 7.79], [7.526, 5.428, 6.162], [3.899, 7.406, 10.014], [5.747, 3.474, 6.563], [7.053, 9.157, 12.12], [4.978, 2.168, 7.103], [4.704, 4.283, 16.163], [1.553, 3.846, 14.648], [4.911, 2.234, 8.746], [9.001, 5.64, 6.71], [8.984, 5.891, 12.947], [5.216, 6.1, 6.523], [1.629, 1.094, 8.047], [0.178, 2.471, 11.946], [0.963, 3.523, 8.21], [5.543, 8.636, 12.442], [9.347, 7.194, 9.453], [2.988, 2.082, 11.797], [5.49, 1.001, 12.673], [8.372, 9.266, 11.212], [3.886, 5.893, 10.544], [6.726, 1.594, 13.485], [1.596, 1.974, 12.647], [6.573, 4.87, 8.616], [2.074, 9.091, 7.701], [7.438, -0.312, 17.978], [5.698, 1.027, 11.02], [9.473, 1.929, 12.8], [10.676, 4.489, 17.824], [6.606, 0.124, 16.615], [6.244, 4.941, 7.009], [4.938, 7.596, 7.051], [1.471, 7.997, 8.696], [6.199, 8.6, 7.323], [1.042, 6.544, 6.172], [1.518, 5.007, 5.888], [0.704, 3.779, 6.608], [1.453, 8.225, 19.376], [10.244, 6.262, 15.559], [6.686, 6.11, 22.656], [10.186, 3.587, 22.466], [5.056, 3.03, 17.686], [8.436, 4.995, 22.948], [8.431, 8.874, 24.402], [2.366, 9.766, 18.291], [6.686, 3.586, 22.464], [8.99, 2.848, 20.069], [3.185, 6.109, 22.658], [6.355, 7.803, 19.531], [4.935, 4.996, 22.948], [1.434, -0.253, 22.934], [8.439, 6.435, 24.468], [10.326, 1.011, 18.398], [10.185, 0.866, 22.648], [3.471, 7.594, 19.413], [8.296, 5.252, 20.762], [3.372, 4.758, 18.646], [4.958, 4.8, 20.754], [4.933, 8.875, 24.406], [4.935, 6.434, 24.471], [6.477, 1.868, 19.64], [6.682, 8.838, 22.453], [4.934, 3.621, 24.417], [10.186, 6.112, 22.646], [4.933, 1.179, 24.463], [10.186, 8.841, 22.451], [6.686, 7.584, 24.039], [1.416, 7.95, 15.642], [4.779, -0.08, 20.876], [3.185, 8.836, 22.452], [8.45, 1.911, 14.534], [7.004, 3.626, 20.323], [8.433, 3.531, 15.576], [8.472, -0.046, 20.672], [1.434, 4.995, 22.947], [10.186, 7.583, 24.033], [1.436, 3.621, 24.419], [1.435, 1.178, 24.465], [3.921, 2.238, 19.188], [3.185, 7.584, 24.039], [3.184, 0.862, 22.647], [7.375, 6.182, 15.679], [4.057, 8.918, 17.316], [10.185, 2.328, 24.046], [6.685, 2.328, 24.044], [1.401, 9.95, 20.64], [3.135, 0.425, 19.793], [8.434, 3.621, 24.421], [2.496, 2.677, 16.939], [3.183, 3.585, 22.463], [2.741, 6.358, 15.013], [6.237, 4.409, 18.572], [4.933, -0.254, 22.932], [1.43, 6.434, 24.468], [6.685, 0.862, 22.65], [10.183, 1.186, 20.258], [3.028, 3.61, 20.424], [8.435, 1.179, 24.467], [8.936, 5.228, 16.559], [4.827, -0.196, 18.493], [7.966, 0.274, 15.639], [10.671, 6.772, 20.012], [1.434, 8.874, 24.405], [5.02, 6.386, 19.238], [8.435, -0.251, 22.933], [4.907, 10.024, 13.026], [2.841, 9.255, 15.736], [6.522, -0.12, 19.851], [3.185, 2.328, 24.042], [8.704, 7.51, 19.766], [10.425, 1.486, 15.468], [5.542, 7.422, 13.451], [5.608, 9.48, 16.116], [0.056, 4.1, 11.891], [0.853, 7.483, 13.612], [1.982, 5.453, 13.416], [10.166, 4.633, 19.95], [8.55, 6.181, 18.269], [10.267, 9.064, 15.526], [9.319, 7.718, 13.915], [1.515, 4.755, 20.794], [10.001, 8.715, 18.56], [1.852, 1.829, 15.228], [5.395, 6.094, 15.31], [4.832, 6.94, 17.177], [5.979, 1.626, 16.67], [1.743, 7.172, 17.468], [1.698, 2.006, 20.372], [2.049, 4.907, 17.073], [4.144, 1.941, 12.917], [9.52, 10.211, 17.119], [4.028, 4.993, 13.013]]}, "run_times": ["melt and quench of 2 cells with the learned potential PET-MAD, 64 runs (167 atoms): 2,156 to 4,934 s each on 4 vCPUs (AMD EPYC, Intel Xeon).", "r²SCAN relaxation, 125 runs (167 atoms): 555 to 2,486 s each on 16 vCPUs (AMD EPYC, Intel Xeon).", "HSE06 single point, 4 runs (167 atoms): 668 to 1,699 s each on 16 vCPUs (AMD EPYC, Intel Xeon)."]}